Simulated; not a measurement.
{"formula": "Pb2OBrF", "space_group": "Cmme", "property": "electric field gradients and quadrupole couplings", "method": {"name": "r²SCAN", "program": "dft", "known_error": "In our tests on 74 crystals, 83 quadrupole couplings of various elements lay typically 10% from the measured ones, and within 25% four times in five, though small ones can be far off."}, "notes": ["The gradients are for atoms at rest. Vzz is the tensor's principal value of largest size. A coupling is the size of eQVzz/h, for the isotope's tabulated quadrupole moment Q (Stone, IAEA, INDC(NDS)-0833, 2021).", "Spin–orbit coupling is left out, which can move the gradients at and beside Pb. In our tests it moved some heavy elements' by next to nothing, and Bi's in Bi₂Se₃ by over half.", "We haven't compared a gradient at Pb with measurement, so the known error doesn't cover it.", "The remaining notes are on the crystal's structure and ground state.", "The gap in r²SCAN is typically 20 to 30% too narrow, by our tests.", "With spin–orbit coupling a gap in r²SCAN is usually too narrow, so it needn't be nearer the real one than the gap without."], "caution": "Some of these results are doubtful; see the notes after them.", "structure": {"cell": {"a": 5.829, "b": 12.969, "c": 5.844}, "sites": [["Pb", "8m", 0, 0.0985, 0.2203], ["O", "4a", 0.25, 0, 0], ["Br", "4g", 0, 0.25, 0.7695], ["F", "4b", 0.25, 0, 0.5]], "relaxed_in": "r²SCAN", "starting_structure": "a calculated one from the Materials Project"}, "values": {"sites": {"Pb": {"Vzz_1e21_V_per_m2": -36.3, "asymmetry": 0.87}, "O": {"Vzz_1e21_V_per_m2": -0.4, "asymmetry": 0.37, "isotope": "17O", "quadrupole_coupling_size_MHz": 0.249, "highest_NQR_line_MHz": 0.073}, "Br": {"Vzz_1e21_V_per_m2": -2.25, "asymmetry": 0.54, "Vzz_axis": "along a", "isotope": "79Br", "quadrupole_coupling_size_MHz": 16.8, "highest_NQR_line_MHz": 8.77}, "F": {"Vzz_1e21_V_per_m2": -1.28, "asymmetry": 0.28}}}, "ground_state": {"method": "r²SCAN", "program": "dft", "energy_above_hull_meV_per_atom": 0, "magnetic_order": "none"}, "notes_on_the_results": {"notes": ["By Löwdin's projections, Br's p orbital along the axis of Vzz holds 1.84 electrons, and the two across it 1.82 each on average. These counts move charge from anions to cations, so they compare only between sites with like neighbours, and to about 0.03 electron. In our tests an imbalance of under 0.2 electron followed the gradient poorly.", "Where the asymmetry is near 1, Vzz's sign and axis say little."]}, "run_times": {"this_property": ["r²SCAN single point with electric field gradients (10 atoms, 200 k-points): 24 s on 4 vCPUs (Intel Xeon).", "r²SCAN single point (10 atoms, 200 k-points): 24 s on 4 vCPUs (Intel Xeon).", "Together these used 3.2 vCPU-minutes."]}}